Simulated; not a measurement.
{"formula": "Ti3Ni4Bi4", "space_group": "I-42m", "property": "piezoelectric response", "method": {"name": "r²SCAN, from the Berry phases and stresses of strained cells, the Born charges and the vibrations at Γ, at 0 K", "program": "dft", "known_error": "In our tests of r²SCAN on three crystals like wurtzite, d₃₃ was 2 to 20% from the measured one, and a soft crystal's coefficients, or those whose electrons' and atoms' parts largely cancel, can be much further off."}, "notes": ["The coefficients are the independent ones of one domain, in Voigt's notation, with x along a and y in the plane of a and b. e is for a held strain, and d for a free crystal. Both change sign in the inverted crystal.", "The values leave out spin–orbit coupling.", "The remaining notes are on the crystal's structure and ground state.", "Without spin–orbit coupling, the gap in r²SCAN of a compound of Pb, Bi or Po can be far wider than the real one, as it is in PbTe and Bi₂Te₃."], "values": {"largest_longitudinal_e_C_per_m2": 0.65, "largest_longitudinal_d_pC_per_N": 5.9, "largest_shear_d_pC_per_N": 10.3, "size_of_hydrostatic_d_pC_per_N": 0.0, "largest_longitudinal_g_mV_m_per_N": 22.4, "largest_thickness_coupling_k2_percent": 0.9, "largest_shear_thickness_coupling_k2_percent": 2.2, "largest_clamped_film_e31f_C_per_m2": 0.64, "largest_harvesting_figure_GPa": 1.6, "e_C_per_m2": {"e14": -0.56, "e36": -0.57}, "d_pC_per_N": {"d14": -10.3, "d36": -9.8}, "elastic_constants_GPa": {"C11": 183, "C12": 74.9, "C13": 72.9, "C33": 177, "C44": 54.6, "C66": 58.1}}, "structure": {"cell": {"a": 6.024, "c": 11.875}, "sites": [["Ti", "2a", 0, 0, 0], ["Ti", "4d", 0, 0.5, 0.25], ["Ni", "8i", 0.2308, 0.2308, 0.1303], ["Bi", "4c", 0, 0.5, 0], ["Bi", "4e", 0, 0, 0.2702]], "relaxed_in": "r²SCAN", "starting_structure": "a calculated one from the Open Quantum Materials Database"}, "ground_state": {"method": "r²SCAN", "program": "dft", "energy_above_hull_meV_per_atom": 0, "magnetic_order": "none"}, "notes_on_the_results": {"notes": ["The longitudinal e is largest in size along (x, y, z) = (0.58, 0.58, 0.58), at −0.65 C/m². Of that, −0.05 comes from the electrons with the atoms held, and −0.60 from the atoms' shifts.", "A plate's most nearly longitudinal thickness vibration has a coupling k² of up to 0.9%, with the plate's normal along (x, y, z) = (0.57, 0.57, 0.59). Along it, the static permittivity with the cell held is 28.9, and the stiffness against stretching is 184 GPa. A shear thickness vibration's k² is up to 2.2%, with the normal along (x, y, z) = (0.70, 0.00, 0.72). Its motion is along (x, y, z) = (0.00, 1.00, 0.00), with an e of 0.57 C/m² in size and a stiffness at zero field of 56.3 GPa. The static permittivity along that normal is 28.8.", "In a film that its substrate holds in the plane, the transverse coefficient e₃₁,f, which is the charge on its faces for a stretch in the plane, is up to 0.64 C/m² in size, with the film's normal along (x, y, z) = (0.44, 0.44, 0.78). With that normal, e₃₁,f is +0.64 C/m² for a stretch along (x, y, z) = (0.71, −0.71, 0.00), against +0.28 for one across that. Of the +0.64, +0.02 comes from the electrons with the atoms held, and +0.62 from the atoms' shifts. The harvesting figure e₃₁,f²/ε is up to 1.6 GPa, with the normal along (x, y, z) = (0.44, 0.44, 0.79), where the film's relative permittivity is 29.0.", "In size, the largest longitudinal d is 5.9 pC/N, along (x, y, z) = (0.58, 0.58, 0.58). The largest voltage coefficient g of a plate with electrodes on its faces, which is d over the free crystal's permittivity, both along its normal, is 22.4 mV m/N, along (x, y, z) = (0.58, 0.58, 0.58). The largest shear coefficient of any cut is 10.3 pC/N in size, with the field along a, and the shear in the plane normal to the field. The crystal isn't polar, so an equal pressure on all sides gives no polarisation."]}, "run_times": {"this_property": ["r²SCAN DFPT Γ-point phonons, permittivity and Born charges with their ground state (11 atoms, 5×5×5 k-mesh, further k-points of its own for the field's response): 96 s on 16 vCPUs (Intel Xeon).", "r²SCAN single point with Berry-phase polarisation (11 atoms, 8×8×8 k-mesh): 73 s on 4 vCPUs (Intel Xeon).", "r²SCAN single point with Berry-phase polarisation, 4 runs (11 atoms, 8×8×8 k-mesh): 30 to 53 s each on 16 vCPUs (Intel Xeon), summing to 3.0 min.", "Together these used 78 vCPU-minutes."]}}